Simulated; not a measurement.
{"formula": "Sc5NiAl4", "space_group": "P4/mmm", "property": "optical response and colour of a metal", "method": {"name": "r²SCAN", "program": "dft", "known_error": "In our tests on 21 metals, its reflectance near 633 nm missed the measured one by 4 percentage points in the median, but by 19 to 28 in copper, TiN and AuAl₂, and in an earlier test by 38 in VN."}, "notes": ["The spectrum is that of independent particles, without local fields or spin–orbit coupling. The free electrons' damping isn't calculated, but taken as 0.1 eV. The transitions between bands are smeared by 0.1 eV, and their lifetimes, which would smooth peaks and dips, are left out.", "A reflectance is a flat surface's at normal incidence, and the colour is that of its mirror reflection in daylight. They and ε are means over polarisations. The film is free-standing and has that mean ε, and the sunlight is AM1.5G. The sphere is far smaller than the wavelength, and a value for a range is a mean over photon energy.", "The lowest plasmon is taken as the first energy at which ε₁ rises through zero with an ε₂ under 2, or under 5 if that zero is sharp. The strongest peak of energy loss can lie far higher. Over 8 eV ε₁ often grazes zero, so the plasmon can be many eV wide, and another zero could have counted. Its energy hasn't been tested against measurement."], "structure": {"cell": {"a": 3.301, "c": 16.945}, "sites": [["Sc", "1a", 0, 0, 0], ["Sc", "2g", 0, 0, 0.2063], ["Sc", "2g", 0, 0, 0.4128], ["Ni", "1d", 0.5, 0.5, 0.5], ["Al", "2h", 0.5, 0.5, 0.1031], ["Al", "2h", 0.5, 0.5, 0.3093]], "relaxed_in": "r²SCAN", "starting_structure": "a calculated one from the Alexandria database"}, "values": {"unscreened_plasma_energy_of_free_electrons_eV": 3.35, "least_unscreened_plasma_energy_over_polarisations_eV": 2.68, "polarisation_of_plasmon_and_onset": "across c", "lowest_plasmon_eV": 14.46, "interband_onset_eV": null, "reflectance_percent": {"450 nm": 50, "550 nm": 55, "633 nm": 58, "650 nm": 58}, "permittivity_at_633_nm": {"ε1": -0.1, "ε2": 25}, "interband_ε2": {"0.5 eV": 32, "0.75 eV": 25, "1 eV": 22, "1.25 eV": 25, "1.5 eV": 28, "2 eV": 24, "3 eV": 15, "5 eV": 5.9}, "plasmonic_quality_−ε1/ε2_at_633_nm": 0.0, "colour_CIELAB": {"L*": 79, "a*": 0, "b*": 4, "C*": 4}, "sunlight_absorbed_by_an_opaque_piece_percent": 45, "daylight_through_a_10_nm_film_percent": 21, "width_of_hyperbolic_range_eV": 0.0, "absorption_of_a_small_sphere_in_water_um2_per_um3": {"400 to 700 nm": 14, "700 to 1350 nm": 4.2}, "mean_interband_ε2_from_800_to_2500_nm": 26}, "ground_state": {"method": "r²SCAN", "program": "dft", "energy_above_hull_meV_per_atom": 46, "magnetic_order": "none"}, "notes_on_the_results": {"notes": ["The free electrons' plasma energy is 3.35 eV (3.6 across c and 2.7 along c). The plasmon is given for light polarised across c, where the crystal conducts best. That polarisation's ε₁ first rises through zero at 0.82 eV, but with an ε₂ of 19 that is too damped to count as a plasmon. The lowest zero that is sharp, or has little loss, is the plasmon at 14.46 eV.", "Up to 8 eV, the mean ε₂ of the transitions between bands has local peaks of 29 at 1.6 eV and 9.1 at 6.2 eV. For light polarised across c, the ε₂ of the transitions between bands is already over 1 at 0.3 eV, the lowest energy that is looked at, so no onset is given. A clear window, in which it stays under 1 just above the plasmon, is looked for only where the plasmon lies under 5 eV.", "At 633 nm, by axis, ε is 1.6 + 26i across c and −3.5 + 23i along c.", "Between 0.5 and 5 eV, a small sphere of it in water absorbs with its most prominent peak at 4.88 eV, where its cross-section for each volume is 83 μm² per μm³ and ε is −2.1 + 5.6i for the polarisation that absorbs most. The sphere's plasmon needs ε₁ near −3.5 and a small ε₂.", "From 1.72 eV to 2.11 eV, ε₁ is negative for one polarisation and positive for another, and that is the widest of several such stretches. But to count as hyperbolic it has to be larger in size than ε₂ in both, and no such range is 0.05 eV wide. Within that stretch it comes nearest at 1.89 eV, where ε is 3.1 + 27i across c and −2.7 + 25i along c."]}, "run_times": {"this_property": ["r²SCAN single point with independent-particle optics (10 atoms, 324 k-points, 162-point k-mesh for the optics, 130 bands, k·p interpolation between the k-points): 82 s on 4 vCPUs (AMD EPYC)."]}}